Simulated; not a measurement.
{"material": "amorphous SiO₂/largely crystalline HfO₂ with an oxide layer of 50% Mg and 50% Nb", "family": "dipole layers between amorphous silica and largely crystalline hafnia", "design": {"dopant": "Nb", "codopant": "Mg", "share": 50}, "added_cations_1e14_per_cm2": {"Mg": 3.63, "Nb": 3.63}, "method": "Learned potentials made this structure. NEP89 quenched the two films, and PET-MAD relaxed them, and then, with every mass set to 25 u, melted the middle of the stack at 5000 K, held it at 3200 K for 4.5 ps, cooled it to 1400 K in 9 ps and then to 100 K, and relaxed it. r²SCAN at 500 eV (PAW, Γ point, dipole correction) then relaxed it for up to 12 steps, towards 0.12 eV/Å. Atoms tagged 0 stayed where the potentials put them, and those tagged 2 moved as one body. The undoped stacks' and crystalline oxides' values were calculated beforehand in the DFT code, with the same PAW files. A threshold shift is the vacuum step of a blank, which is the same stack with a layer of HfO₂, less this stack's.", "check_against_measurements": "This method missed its check: for six elements, differences between mean shifts were 0.32 V off, where 0.25 was allowed and predicting no change gives 0.44. That supports a large change's direction, and not its size. The other quantities are unchecked. No measured shift was compared for Nb.", "limits": "There is no silicon channel, gate metal or fixed charge, and the layer was put at the interface by hand. The potentials have no explicit long-range electrostatics. PET-MAD's energies favour large dipoles more than r²SCAN's do, so it probably exaggerates differences between layers. The slab's free faces can set its gap. The melt's height is fixed by an assumed volume for each oxide, which the added thickness mostly repeats.", "note": "This is one small glass. Its step scatters from glass to glass by 0.6 to 1.2 V, depending on the layer, so only the mean of many is a prediction. A state's shares are as the DFT code divides it among the atoms, and another division would give other shares.", "zero_of_the_shifts": "The blank only adds HfO₂ to HfO₂, which should shift nothing, yet its vacuum step lies 0.26 ± 0.05 V from that of the stack with no layer, for an unknown cause. So the zero of these shifts is unsure by about that much, and those from the blank were mostly more negative than the measured ones. This layer's mean shift is negative from the blank and positive from the stack with no layer, so the calculation doesn't show which way it moves a threshold.", "threshold_shift_of_all_cells_V": {"mean": -0.062, "standard_error": 0.082, "cells": 128, "mean_from_the_stack_with_no_layer": 0.203}, "r2SCAN": {"vacuum_step_hafnia_less_silica_eV": -2.972, "slab_gap_eV": 1.347, "highest_filled_state_shares": {"Si": 0.04, "O": 0.94, "Hf": 0.0, "Mg": 0.02, "Nb": 0.0}, "lowest_empty_state_shares": {"Si": 0.0, "O": 0.34, "Hf": 0.1, "Mg": 0.0, "Nb": 0.55}, "threshold_shift_V": 1.579, "largest_force_left_eV_per_angstrom": 0.085, "dopants": {"Mg": {"effective_coordination_number": 4.1, "oxygen_bond_angstrom": 1.996, "share_of_its_oxygens_on_Si": 0.17, "share_of_its_oxygens_on_Hf": 0.89}, "Nb": {"effective_coordination_number": 4.36, "oxygen_bond_angstrom": 1.895, "share_of_its_oxygens_on_Si": 0.28, "share_of_its_oxygens_on_Hf": 0.78}}, "Si_O_Si_bridges": 39, "oxygens_on_one_Si": 18, "O_O_bonds": 0}, "structure_from_the_learned_potentials": {"cell_angstrom": [10.5, 10.5, 29.0], "elements": "Si O O O O O O O O O Si Si O Si O O O O O Si O O Si Si Si O O Si O O O O O Si Si Si Si O O O Si O Si O O Si O Si O O O O O O O Si Si O O Si O Si Si O O Si O O O O O Si Hf Hf O Hf Hf O O O Hf O Hf O O O O O O O O O O O Hf Hf O O O O O O O O O O O Hf O O O Hf O Hf Hf O Hf O O Hf O Hf Hf O O Hf O O Hf O O Hf Hf O Hf O O O Hf O Hf O O Hf Mg O Mg O Nb O Mg O O O O Mg Nb O O O O Nb O Nb O O", "tags": "0100100000001111101000011001101000111101010101101010101100100110000111101112121222122222222111221122211212211212121112121222111221112121111212211111111111111111111111", "positions_angstrom": [[1.001, 0.464, 6.3], [0.788, 9.182, 9.886], [0.733, 9.462, 5.674], [10.414, 1.648, 5.959], [9.74, 9.762, 13.834], [9.079, 9.995, 8.638], [3.467, 5.588, 7.512], [7.79, 6.24, 5.312], [2.524, 7.428, 5.687], [0.857, 7.606, 7.625], [3.625, 1.691, 6.764], [9.263, 5.832, 5.895], [8.118, 2.217, 10.186], [0.196, 9.166, 14.99], [1.832, 1.924, 15.207], [6.352, 3.148, 14.824], [5.169, 8.492, 12.204], [1.061, 4.887, 7.862], [8.74, 0.107, 11.647], [0.24, 6.236, 8.255], [2.949, 3.075, 7.251], [9.174, 3.035, 7.992], [0.988, 7.881, 6.023], [8.639, 2.048, 16.926], [3.314, 3.947, 11.14], [4.939, 6.402, 5.364], [7.831, 2.153, 5.934], [9.269, 1.563, 11.099], [0.259, 6.542, 9.842], [4.55, 7.909, 7.444], [4.793, 1.24, 10.549], [6.599, 3.22, 7.992], [0.977, 0.293, 7.906], [2.572, 4.368, 8.125], [5.538, 1.83, 14.471], [0.08, 10.415, 9.16], [0.646, 7.833, 10.749], [7.169, 9.007, 10.453], [10.41, 6.859, 5.302], [4.614, 9.336, 9.761], [3.802, 6.824, 6.479], [4.667, 1.92, 13.133], [9.294, 2.764, 6.368], [7.746, 4.707, 9.827], [5.089, 1.95, 6.096], [5.64, 8.459, 10.654], [2.667, 4.259, 9.698], [7.906, 3.385, 8.969], [9.826, 2.347, 12.408], [3.947, 0.714, 7.997], [3.137, 10.458, 12.264], [9.305, 6.053, 7.519], [0.031, 1.186, 10.145], [6.349, 5.993, 7.474], [1.988, 7.669, 11.601], [3.829, 1.34, 11.863], [7.565, 9.588, 8.968], [6.233, 4.165, 5.537], [7.693, 8.515, 12.973], [6.339, 5.727, 5.867], [6.504, 0.295, 8.742], [4.943, 0.344, 9.215], [9.041, 9.256, 12.456], [2.498, 0.951, 5.852], [7.126, 8.416, 7.949], [6.422, 2.822, 6.405], [9.533, 4.225, 5.643], [9.887, 8.102, 11.748], [5.679, 7.034, 9.823], [2.579, 4.795, 12.346], [1.644, 8.943, 14.399], [5.906, 7.376, 8.179], [3.663, 5.293, 17.454], [8.908, 8.07, 19.625], [7.445, 0.962, 16.907], [8.829, 6.964, 23.269], [5.386, 3.159, 19.542], [1.826, 8.219, 21.684], [3.587, 9.038, 20.074], [1.829, 0.244, 21.879], [3.578, 9.631, 22.168], [5.328, 8.219, 21.686], [3.004, 8.625, 13.007], [0.081, 5.815, 23.692], [3.578, 3.008, 23.64], [8.828, 5.492, 21.883], [0.078, 8.254, 23.641], [5.327, 2.968, 21.683], [7.074, 3.007, 23.639], [7.078, 8.257, 23.644], [3.58, 0.568, 23.693], [3.187, 6.798, 13.973], [4.781, 1.567, 18.483], [0.657, 4.414, 14.265], [3.579, 4.38, 22.168], [0.078, 9.629, 22.171], [2.646, 3.399, 17.614], [4.004, 6.741, 18.985], [0.079, 3.006, 23.637], [7.077, 0.567, 23.698], [1.829, 2.969, 21.683], [7.245, 7.091, 18.651], [1.508, 8.359, 17.906], [3.579, 5.817, 23.695], [4.458, 9.096, 14.544], [8.828, 8.219, 21.686], [5.33, 0.243, 21.879], [2.165, 7.594, 19.708], [4.592, 1.351, 15.737], [5.327, 5.494, 21.88], [0.088, 7.045, 19.584], [7.078, 9.63, 22.173], [3.68, 4.094, 20.069], [1.83, 6.964, 23.266], [8.782, 2.951, 19.619], [8.213, 3.427, 17.684], [6.365, 0.378, 18.436], [8.827, 0.243, 21.884], [9.667, 1.511, 18.189], [5.329, 1.715, 23.267], [10.418, 9.624, 20.006], [8.828, 1.715, 23.268], [5.328, 6.965, 23.269], [7.077, 5.818, 23.693], [7.324, 5.81, 16.04], [0.174, 2.563, 14.163], [7.193, 4.289, 19.98], [0.079, 0.567, 23.694], [1.83, 1.716, 23.266], [6.792, 8.557, 15.573], [10.463, 3.938, 20.01], [5.401, 8.066, 19.542], [7.077, 4.38, 22.168], [7.087, 1.716, 19.733], [0.079, 4.38, 22.167], [4.726, 6.434, 16.249], [2.13, 0.642, 17.806], [6.252, 5.711, 13.142], [0.319, 10.258, 18.087], [1.831, 5.494, 21.876], [8.221, 7.496, 16.527], [3.574, 8.258, 23.638], [8.828, 2.969, 21.684], [5.843, 5.1, 14.855], [6.426, 5.178, 11.164], [0.135, 10.275, 16.136], [1.831, 3.793, 19.549], [9.061, 8.944, 17.844], [2.972, 1.822, 16.659], [10.097, 7.748, 15.662], [7.245, 5.13, 17.959], [9.433, 6.002, 17.455], [1.864, 5.713, 18.632], [3.804, 4.275, 15.144], [6.546, 0.544, 14.092], [4.807, 8.32, 16.27], [6.222, 9.244, 13.886], [4.856, 4.142, 11.136], [1.853, 5.881, 16.173], [5.306, 9.196, 17.919], [2.724, 2.456, 11.528], [2.46, 5.162, 14.161], [5.392, 4.36, 17.913], [0.647, 6.63, 17.378], [9.322, 2.315, 15.521], [7.033, 9.415, 19.978]]}, "structure_after_r2SCAN": {"cell_angstrom": [10.5, 10.5, 29.0], "elements": "Si O O O O O O O O O Si Si O Si O O O O O Si O O Si Si Si O O Si O O O O O Si Si Si Si O O O Si O Si O O Si O Si O O O O O O O Si Si O O Si O Si Si O O Si O O O O O Si Hf Hf O Hf Hf O O O Hf O Hf O O O O O O O O O O O Hf Hf O O O O O O O O O O O Hf O O O Hf O Hf Hf O Hf O O Hf O Hf Hf O O Hf O O Hf O O Hf Hf O Hf O O O Hf O Hf O O Hf Mg O Mg O Nb O Mg O O O O Mg Nb O O O O Nb O Nb O O", "tags": "0100100000001111101000011001101000111101010101101010101100100110000111101112121222122222222111221122211212211212121112121222111221112121111212211111111111111111111111", "positions_angstrom": [[1.001, 0.464, 6.3], [0.792, 9.191, 9.897], [0.733, 9.462, 5.674], [10.414, 1.648, 5.959], [9.809, 9.802, 13.805], [9.079, 9.995, 8.638], [3.467, 5.588, 7.512], [7.79, 6.24, 5.312], [2.524, 7.428, 5.687], [0.857, 7.606, 7.625], [3.625, 1.691, 6.764], [9.263, 5.832, 5.895], [8.108, 2.212, 10.184], [0.255, 9.161, 14.943], [1.912, 1.882, 15.135], [6.391, 3.154, 14.708], [5.193, 8.484, 12.188], [1.061, 4.887, 7.862], [8.763, 0.104, 11.625], [0.24, 6.236, 8.255], [2.949, 3.075, 7.251], [9.174, 3.035, 7.992], [0.988, 7.881, 6.023], [8.735, 2.01, 16.872], [3.339, 3.912, 11.118], [4.939, 6.402, 5.364], [7.831, 2.153, 5.934], [9.276, 1.567, 11.072], [0.259, 6.544, 9.844], [4.55, 7.909, 7.444], [4.796, 1.208, 10.55], [6.599, 3.22, 7.992], [0.977, 0.293, 7.906], [2.572, 4.368, 8.125], [5.579, 1.82, 14.403], [0.082, 10.413, 9.153], [0.67, 7.831, 10.74], [7.173, 9.006, 10.456], [10.41, 6.859, 5.302], [4.621, 9.32, 9.747], [3.802, 6.824, 6.479], [4.621, 1.878, 13.127], [9.294, 2.764, 6.368], [7.768, 4.712, 9.82], [5.089, 1.95, 6.096], [5.649, 8.451, 10.635], [2.683, 4.271, 9.7], [7.906, 3.385, 8.969], [9.836, 2.353, 12.379], [3.947, 0.714, 7.997], [3.106, 10.43, 12.224], [9.305, 6.053, 7.519], [0.038, 1.195, 10.126], [6.349, 5.993, 7.474], [2.028, 7.647, 11.574], [3.808, 1.311, 11.836], [7.565, 9.588, 8.968], [6.233, 4.165, 5.537], [7.757, 8.512, 12.985], [6.339, 5.727, 5.867], [6.504, 0.295, 8.742], [4.944, 0.333, 9.203], [9.09, 9.271, 12.446], [2.498, 0.951, 5.852], [7.126, 8.416, 7.949], [6.422, 2.822, 6.405], [9.533, 4.225, 5.643], [9.942, 8.1, 11.775], [5.686, 7.021, 9.823], [2.656, 4.754, 12.361], [1.706, 8.934, 14.373], [5.906, 7.376, 8.179], [3.749, 5.265, 17.4], [8.984, 8.028, 19.558], [7.535, 0.927, 16.854], [8.936, 6.894, 23.214], [5.485, 3.126, 19.479], [1.933, 8.148, 21.629], [3.689, 8.997, 20.029], [1.936, 0.173, 21.824], [3.685, 9.56, 22.113], [5.435, 8.148, 21.631], [3.049, 8.601, 12.969], [0.189, 5.744, 23.637], [3.685, 2.937, 23.584], [8.936, 5.421, 21.828], [0.186, 8.184, 23.586], [5.434, 2.897, 21.628], [7.182, 2.936, 23.584], [7.185, 8.186, 23.589], [3.687, 0.497, 23.638], [3.23, 6.782, 13.961], [4.878, 1.532, 18.451], [0.705, 4.379, 14.262], [3.686, 4.309, 22.113], [0.186, 9.558, 22.116], [2.726, 3.376, 17.558], [4.102, 6.701, 18.952], [0.186, 2.935, 23.582], [7.185, 0.496, 23.642], [1.936, 2.898, 21.628], [7.318, 7.054, 18.604], [1.604, 8.335, 17.856], [3.686, 5.746, 23.64], [4.497, 9.111, 14.52], [8.935, 8.148, 21.631], [5.438, 0.172, 21.824], [2.266, 7.558, 19.638], [4.689, 1.362, 15.721], [5.434, 5.423, 21.825], [0.17, 6.997, 19.488], [7.185, 9.559, 22.118], [3.775, 4.041, 20.02], [1.937, 6.893, 23.211], [8.879, 2.904, 19.56], [8.302, 3.388, 17.627], [6.458, 0.348, 18.382], [8.935, 0.172, 21.829], [9.761, 1.477, 18.137], [5.436, 1.644, 23.212], [10.515, 9.568, 19.959], [8.935, 1.644, 23.213], [5.435, 6.894, 23.214], [7.184, 5.747, 23.638], [7.383, 5.799, 15.957], [0.244, 2.536, 14.094], [7.303, 4.243, 19.931], [0.186, 0.496, 23.638], [1.937, 1.645, 23.211], [6.826, 8.559, 15.549], [10.567, 3.883, 19.964], [5.496, 8.026, 19.484], [7.184, 4.31, 22.113], [7.194, 1.668, 19.68], [0.187, 4.309, 22.112], [4.793, 6.432, 16.221], [2.222, 0.618, 17.744], [6.24, 5.759, 13.083], [0.424, 10.222, 18.039], [1.938, 5.423, 21.821], [8.27, 7.483, 16.433], [3.682, 8.187, 23.583], [8.935, 2.898, 21.629], [5.881, 5.101, 14.779], [6.41, 5.174, 11.102], [0.208, 10.249, 16.111], [1.93, 3.75, 19.464], [9.167, 8.89, 17.789], [3.042, 1.808, 16.586], [10.141, 7.741, 15.591], [7.343, 5.092, 17.868], [9.48, 5.973, 17.38], [1.957, 5.689, 18.588], [3.856, 4.268, 15.146], [6.588, 0.544, 14.023], [4.845, 8.32, 16.229], [6.256, 9.239, 13.843], [4.887, 4.066, 11.122], [1.905, 5.875, 16.148], [5.386, 9.17, 17.884], [2.71, 2.433, 11.5], [2.5, 5.15, 14.155], [5.488, 4.327, 17.861], [0.694, 6.607, 17.353], [9.424, 2.279, 15.476], [7.137, 9.369, 19.936]]}, "run_times": ["melt and quench of 2 cells with the learned potential PET-MAD, 64 runs (166 atoms): 3,460 to 5,289 s each on 4 vCPUs (AMD EPYC).", "r²SCAN relaxation, 128 runs (166 atoms): 103 to 1,461 s each on 16 vCPUs (AMD EPYC, Intel Xeon).", "HSE06 single point, 4 runs (166 atoms): 423 to 511 s each on 16 vCPUs (AMD EPYC)."]}